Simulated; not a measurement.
{"formula": "MgAl2SnO6", "space_group": "R3", "property": "Mössbauer parameters", "of": {"nucleus": "119Sn"}, "method": {"name": "r²SCAN", "program": "dft", "known_error": "In our tests its isomer shifts missed 27 measured ones by 0.12 mm/s on average, and its splittings were typically a quarter off, and too large for tin(II)."}, "notes": ["The parameters are for atoms at rest. Velocities are for the γ ray of 23.87 keV. The splitting has the sign of eQVzz, for the excited level's tabulated quadrupole moment Q of −132 mb (Stone, IAEA, INDC(NDS)-0833, 2021).", "The isomer shift is against CaSnO₃ or SnO₂, from the density at the nucleus by a straight line that is fitted to the measured shifts of 27 sites. How well it ranks similar crystals hasn't been tested.", "Spin–orbit coupling is left out, which can move the gradients at and beside Sn. In our tests it moved some heavy elements' by next to nothing, and Bi's in Bi₂Se₃ by over half.", "The remaining notes are on the crystal's structure and ground state.", "The gap in r²SCAN is typically 20 to 30% too narrow, by our tests."], "structure": {"cell": {"a": 5.011, "c": 13.394}, "sites": [["Mg", "3a", 0, 0, 0], ["Al", "3a", 0, 0, 0.2129], ["Al", "3a", 0, 0, 0.7097], ["Sn", "3a", 0, 0, 0.5016], ["O", "9b", 0.049, 0.3479, 0.7794], ["O", "9b", 0.0532, 0.704, 0.279]], "relaxed_in": "r²SCAN", "starting_structure": "a calculated one from the Alexandria database"}, "values": {"sites": {"Sn": {"isomer_shift_mm_per_s": 0.2, "quadrupole_splitting_mm_per_s": -0.47, "Vzz_1e21_V_per_m2": 5.67, "asymmetry": 0, "Vzz_axis": "along c"}}}, "ground_state": {"method": "r²SCAN", "program": "dft", "energy_above_hull_meV_per_atom": 69, "magnetic_order": "none"}, "notes_on_the_results": {"notes": ["By Löwdin's projections, Sn's valence shell holds 0.79 s and 1.44 p electrons, of which the p orbital along the axis of Vzz holds 0.47 electrons, and the two across it 0.48 each on average. These counts move charge from anions to cations, so they compare only between sites with like neighbours, and to about 0.03 electron. In our tests an imbalance of under 0.2 electron followed the gradient poorly. In a few test crystals an s electron was worth about +3.6 mm/s of shift, and a p electron −0.4."]}, "run_times": {"this_property": ["r²SCAN single point with electric field gradients (10 atoms, 432 k-points): 13 s on 4 vCPUs (AMD EPYC).", "r²SCAN single point (10 atoms, 432 k-points): 19 s on 4 vCPUs (AMD EPYC).", "Together these used 2.1 vCPU-minutes."]}}